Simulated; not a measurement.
{"formula": "BaAuGe", "space_group": "P-6m2", "property": "relaxed structure and formation energy", "method": {"name": "r²SCAN", "program": "our DFT code", "known_error": "On alloys and other crystals with few anions or none in our tests, it missed measured formation enthalpies by 0.05 eV per atom and volumes by 1.5% on average. Its competing phases and elements may have used any of our builds. Put on one zero, their energies agreed within 0.13 meV per atom in nine of ten, but about one magnetic run in fifty ended in another state."}, "notes": ["A learned potential took the relaxation's first steps, and DFT finished it. No distortion of lower symmetry was looked for, except any that an order of spins or orbitals brings, so the crystal may be unstable against one.", "The values with spin–orbit coupling rest on a further run, with no atom moved. All the others leave it out. In our tests on six compounds, our DFT code and VASP differed by 0.01 eV per atom on average in the coupling's effect on the formation energy.", "The hull is built from a list of measured and predicted phases of these elements, in the same method. Most of those were relaxed by a learned potential and then loosely by DFT, which in a few left the potential's cell as it was.", "In our tests the cohesive energies of 22 transition metals missed by 0.4 eV per atom on average, and a compound carries its elements' errors in proportion.", "The states at the Fermi level are averaged over about 0.1 eV.", "The formation energy is relative to bcc Ba, fcc Au and diamond Ge.", "Our list of phases has no other structure of this formula, so none was compared."], "structure": {"cell": {"a": 4.47, "c": 4.897}, "sites": [["Ba", "1a", 0, 0, 0], ["Au", "1d", "1/3", "2/3", 0.5], ["Ge", "1f", "2/3", "1/3", 0.5]], "relaxed_in": "r²SCAN", "before_relaxation": {"source": "a calculated one from the Alexandria database", "space_group": "P-6m2", "cell": {"a": 4.528, "c": 4.921}, "sites": [["Ba", "1a", 0, 0, 0], ["Au", "1d", "1/3", "2/3", 0.5], ["Ge", "1f", "2/3", "1/3", 0.5]]}}, "values": {"formation_energy_eV_per_atom": -0.722, "energy_above_hull_meV_per_atom": 37, "cohesive_energy_eV_per_atom": 3.84, "band_gap_eV": 0.0, "states_at_fermi_level_per_eV_per_atom": 0.79, "unenhanced_sommerfeld_coefficient_mJ_per_K2_per_mol_of_atoms": 1.86, "density_g_per_cm3": 7.97, "volume_Å3_per_atom": 28.25, "magnetic_order": "none", "formation_energy_with_spin_orbit_eV_per_atom": -0.735, "band_gap_with_spin_orbit_eV": 0.0, "states_at_fermi_level_with_spin_orbit_per_eV_per_atom": 0.85, "dimensions_of_bonding": 3, "is_polar": false, "nearest_neighbours_Å": {"Au–Ge": 2.58, "Ba–Au": 3.56}, "neighbours": {"Ba": "6 Au at 3.56 Å and 6 Ge at 3.56 Å", "Au": "3 Ge at 2.58 Å and 6 Ba at 3.56 Å", "Ge": "3 Au at 2.58 Å and 6 Ba at 3.56 Å"}, "lowest_mixture_of_other_formulas": [{"formula": "Ba2AuGe3", "space_group": "Fmmm", "share_of_atoms": 0.667, "formation_energy_eV_per_atom": -0.731, "structure_is_from": "OQMD"}, {"formula": "BaAu2", "space_group": "P6/mmm", "share_of_atoms": 0.333, "formation_energy_eV_per_atom": -0.816, "structure_is_from": "the Materials Project"}], "energy_above_that_mixture_meV_per_atom": 37}, "notes_on_the_results": {"notes": ["The relaxed crystal is itself among the listed phases, one built by analogy with a form of BaAuSi.", "No lower state came from starting with parallel or opposed spins."]}, "run_times": {"relaxation_and_ground_state": ["The learned potential PET-MAD, first guess at the structure, which DFT may not use (3 atoms): 12 s on 4 vCPUs (AMD EPYC).", "Our DFT code, r²SCAN single point, 9 runs: from 7 s (3 atoms, 5×5×5 k-mesh, spin-polarised) to 93 s (6 atoms, 224 k-points, spin-polarised, light settings) on 4 vCPUs (Intel Xeon), summing to 3.4 min.", "Our DFT code, r²SCAN relaxation (3 atoms, 8×8×8 k-mesh, 5 steps): 12 s on 4 vCPUs (Intel Xeon).", "Our DFT code, r²SCAN relaxation (3 atoms, 3,150 k-points, 5 steps): 6 s on 16 vCPUs (AMD EPYC).", "Our DFT code, r²SCAN single point with band energies (3 atoms, 648 k-points, bands at 228 k-points): 16 s on 4 vCPUs (Intel Xeon).", "Our DFT code, r²SCAN single point with density of states (3 atoms, 2,028 k-points): 26 s on 4 vCPUs (Intel Xeon).", "Our DFT code, r²SCAN+SOC single point with density of states (3 atoms, 2,028 k-points): 29 s on 16 vCPUs (Intel Xeon).", "Together these used 27 vCPU-minutes."]}}